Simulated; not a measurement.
{"formula": "C12H32Cl2CuN4O8", "space_group": "P-1", "property": "band gap", "method": {"name": "HSE06, without phonons or spin–orbit coupling", "program": "dft", "known_error": "In our tests on nine magnetic oxides of copper, HSE06's gap was always wider than the measured one, by 1.4 eV on average."}, "notes": ["The least direct gap is taken within one spin.", "Excitations within a partly filled d shell can absorb light far below this gap.", "Coordinates of k are in the reciprocal axes of the conventional cell.", "The remaining notes are on the crystal's structure and ground state.", "r²SCAN+rVV10 can choose the wrong magnetic order, or give one to a crystal that really has none."], "caution": "The crystal's structure or ground state is in some doubt; see the notes after the results.", "structure": {"cell": {"a": 7.693, "b": 8.461, "c": 9.708, "alpha": 65.11, "beta": 66.81, "gamma": 64.48}, "sites": [["N", "2i", 0.0595, 0.1302, 0.7592], ["N", "2i", 0.1496, 0.7685, 0.9413], ["H", "2i", -0.0236, 0.967, 0.7005], ["H", "2i", 0.0446, 0.7102, 0.9663], ["H", "2i", 0.0585, 0.6643, 0.4282], ["H", "2i", 0.1175, 0.5972, 0.2619], ["H", "2i", 0.1729, 0.2981, 0.7826], ["H", "2i", 0.1841, 0.0312, 0.561], ["H", "2i", 0.2522, 0.671, 0.0013], ["H", "2i", 0.2525, 0.3501, 0.4856], ["H", "2i", 0.2732, 0.6977, 0.729], ["H", "2i", 0.3033, 0.8334, 0.2938], ["H", "2i", 0.3419, 0.8058, 0.1134], ["H", "2i", 0.3343, 0.0722, 0.7998], ["H", "2i", 0.3921, 0.8196, 0.7521], ["H", "2i", 0.4198, 0.6128, 0.2676], ["H", "2i", 0.4326, 0.1304, 0.5135], ["H", "2i", 0.455, 0.3027, 0.5558], ["Cu", "1a", 0, 0, 0], ["C", "2i", 0.1041, 0.7079, 0.2991], ["C", "2i", 0.1142, 0.9861, 0.6869], ["C", "2i", 0.2328, 0.1863, 0.732], ["C", "2i", 0.248, 0.809, 0.7708], ["C", "2i", 0.302, 0.7435, 0.2406], ["C", "2i", 0.3486, 0.2455, 0.5614], ["O", "2i", 0.0441, 0.3931, 0.1883], ["O", "2i", 0.2715, 0.1933, 0.0368], ["O", "2i", 0.2961, 0.131, 0.2914], ["O", "2i", 0.3827, 0.3829, 0.0843], ["Cl", "2i", 0.2489, 0.2747, 0.1501]], "relaxed_in": "r²SCAN+rVV10", "starting_structure": "a measured one from the Crystallography Open Database"}, "values": {"band_gap_eV": 3.45, "gap_type": "between opposite spins", "valence_top_at": "zone-boundary point k = (0, 0, 0.5)", "conduction_bottom_at": "zone-boundary point k = (0.5, 0.5, 0.5)", "least_direct_gap_eV": 4.72, "least_direct_gap_at": "zone-boundary point k = (0.5, 0, 0)", "sizes_of_the_largest_moments_within_atomic_spheres_μB": {"Cu": 0.65}}, "ground_state": {"method": "r²SCAN+rVV10", "program": "dft", "energy_above_hull_meV_per_atom": 435, "band_gap_eV": 1.52, "magnetic_order": "ferromagnetic", "kind_of_order_is_decided_in_this_method": false}, "notes_on_the_results": {"notes": ["The valence top is in the majority spin, and the conduction bottom in the other.", "The remaining notes are on the crystal's structure and ground state.", "Its volume ends 8% smaller than in the measured structure from which it began. The calculation leaves out thermal and zero-point expansion.", "The magnetic order is undecided, since the lowest states are too close to rank with confidence. The spins lie 7.7 Å or more apart and hardly couple, so they would be paramagnetic at all but the lowest temperatures."]}, "run_times": {"this_property": ["HSE06 single point with band energies (59 atoms, 3×3×3 k-mesh, bands at 7 k-points, spin-polarised): 62 s on 32 vCPUs (AMD EPYC)."]}}